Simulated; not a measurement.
{"step": "AlH(CH3)Br* → Al(CH3)Br* + H*", "face": "Al₃Ti(110)", "about": "Part of a network of reactions for the thermal atomic layer deposition of Al3Ti on itself. The slab was cut from the crystal at rev-vdW-DF2's lattice (a = 3.833, c = 8.610 Å), and is 8.1 Å thick, with its lowest 57% of atoms held and Al outermost. In rev-vdW-DF2 it had the lowest surface energy of 23 endings of 9 low-index faces that aren't polar, each in its smallest cell, at chemical potentials midway between those of the film's equilibria with its two neighbouring solids. In rev-vdW-DF2's tests of this slab with Cl, CO and an adatom, a finer k-mesh than the energies' moved an energy of adsorption by up to 0.03 eV (1.9%), a wider cell (where the site was the same) by 0.007 eV (0.5%), and more held layers by 0.07 eV (4.5%), where the percentages are of those energies' mean size.", "method": "Plane-wave PAW DFT in our DFT code. rev-vdW-DF2 made the structures and vibrations, from starts that learned potentials proposed, and r²SCAN+rVV10, optB88-vdW and RPBE are single points on those structures. optB88-vdW is close kin to rev-vdW-DF2, so their agreement shows little, and RPBE has no dispersion, so it binds large fragments too weakly. A star marks what is adsorbed. Each fragment is alone in its cell on a clean face, where a film that grows is crowded and rough. Energies are electronic, with no zero-point energy unless they say so. The slab is Al66Ti18, with its lowest 48 atoms held, in a cell of 1.40 nm² by 25 Å, with a dipole correction. Its k-mesh is 2×2 shifted for structures and 3×3 shifted for energies, which are extrapolated from a Gaussian smearing of 0.2 eV. Each energy had a search for lower electronic states. rev-vdW-DF2's also tested for a magnet, and the other methods have spin only where it found one. Wavenumbers are with the slab held still, so by the reduced mass the stretch of a bond to one of its atoms is too low, by up to about half where that atom is much the lighter. Reactants and products are each at their lowest found, and apart, from runs that aren't among those timed here. Free molecules and solids were relaxed in rev-vdW-DF2 too, in cells and meshes of their own, and each method has one cutoff for them and the slab. Atoms count as bonded within 1.22 times the sum of their covalent radii plus 0.1 Å, and hollows of different stacking aren't told apart.", "search": "The learned potential PET-MAD began 18 scans and 40 guesses with the bonds half made, and refined the lowest, which it also tried at 24 other places. Another learned potential climbed from 32 copies of the lowest tops. DFT tried 5 of the lowest paths, and a lower one may exist. Moves between sites and conformers are taken to be faster than the step. One calculator jumped between all these structures, which is the likely cause of any warning on its trajectory's energy.", "known_errors": ["Against 15 barriers of small molecules on Ru, Rh, Ir and NiAl, derived from measurements (three are those of functionals that match molecular beams, one of them RPBE), the mean absolute error was 0.41 eV (46% of the mean size) in rev-vdW-DF2, 0.50 (55%) in r²SCAN+rVV10, 0.35 (39%) in optB88-vdW and 0.16 (18%) in RPBE. On average rev-vdW-DF2 put the 7 from the gas 0.56 eV (77%) too low, the 5 splittings on the surface 0.29 eV (31%) too low and the 3 recombinations 0.28 eV (22%) too high. In rev-vdW-DF2, 29 differences between them of over 0.2 eV (0.87 on average) were 58% off, and 86% had the right sign. So rev-vdW-DF2 missed our pass mark (0.2 eV and 25%, with differences under 50% off and 85% right in sign). RPBE met it. Trends between faces are barely tested. No measured case had a halogen, a precursor or a large ligand, or was on Mo or a silicide.", "In all 26 whole reactions that were checked against tabulated enthalpies (of metal halides, carbonyls and RuO₄), all four methods put the way from the gaseous precursor to the film too far uphill, by a mean 1.6 to 1.9 eV a molecule (47% to 57% of the mean size). Their spread doesn't show this error, and how it's shared among the steps is unknown.", "A random 162 steps were searched again on PET-MAD alone, about three times as hard and from another seed. In rev-vdW-DF2 its top was over 0.1 eV lower (about 14% of a typical barrier) in 24, and that much higher in 11. Only 10 of the lower ones were converged saddles that lead to the products, and those were at most 0.5 eV lower.", "As a test of the program alone, VASP made r²SCAN+rVV10 single points on the same structures for 1099 steps of smaller fragments without spin. Its barriers differed from our DFT code's by a mean 0.004 eV (0.6% of their mean size), and by at most 0.03."], "outcome": "The top is a saddle that was converged on DFT's forces, with a negative curvature along its mode. DFT relaxations from its two sides gave the structures before and after it. Those could stop at 0.05 eV/Å, so either may be a shelf and no true minimum.", "top_above_the_reactants_eV": {"rev-vdW-DF2": 0.16, "r²SCAN+rVV10": 0.19, "optB88-vdW": 0.21, "RPBE": 0.22, "range": "0.06 eV, 31% of their mean size (0.05 eV without RPBE)"}, "top_above_the_free_molecule_eV": {"rev-vdW-DF2": -1.69, "r²SCAN+rVV10": -1.83, "optB88-vdW": -1.6, "RPBE": -0.95, "range": "0.88 eV, 58% of their mean size (0.23 eV without RPBE)", "signs": "agree"}, "reaction_energy_eV": {"rev-vdW-DF2": -0.01, "r²SCAN+rVV10": 0.0, "optB88-vdW": 0.04, "RPBE": 0.05, "range": "0.06 eV, of values near zero (0.05 eV without RPBE)", "signs": "too near zero to tell"}, "rates": {"about": "By transition-state theory, at kT/h over the highest in free energy of the top and the two sides, with no tunnelling, diffusion or count of equivalent paths. Where two fragments meet, a constant is per site, and is to be multiplied by both coverages. The adsorbate's atoms vibrate harmonically on a rigid slab, with imaginary modes and those under 50 cm⁻¹ raised to that, which understates the entropy of what is loosely bound.", "°C": [200, 300, 400], "forward": {"rev-vdW-DF2_zero_point_change_to_the_top_eV": -0.05, "rev-vdW-DF2_prefactor_over_the_top_at_300_°C_per_s": "9.7e+12", "log10_rate_constant_per_s": {"rev-vdW-DF2": [11.8, 12.0, 12.2], "r²SCAN+rVV10": [11.4, 11.7, 12.0], "optB88-vdW": [11.2, 11.6, 11.8], "RPBE": [11.1, 11.5, 11.8], "range": [0.7, 0.5, 0.4], "range_without_RPBE": [0.6, 0.4, 0.4]}}, "backward": {"rev-vdW-DF2_zero_point_change_to_the_top_eV": -0.04, "rev-vdW-DF2_prefactor_over_the_top_at_300_°C_per_s": "7.5e+12", "log10_rate_constant_per_s": {"rev-vdW-DF2": [11.5, 11.8, 12.0], "r²SCAN+rVV10": [11.2, 11.5, 11.8], "optB88-vdW": [11.4, 11.7, 11.9], "RPBE": [11.4, 11.7, 11.9], "range": [0.3, 0.3, 0.2], "range_without_RPBE": [0.3, 0.3, 0.2]}}, "from_the_gas": {"about": "Of an ideal gas that is trapped at every collision, and then either leaves or takes this step, on 15 sites a nm².", "collisions_per_site_and_s_at_10_Pa": [7300.0, 6600.0, 6100.0], "log10_chance_per_collision": {"rev-vdW-DF2": [0.0, 0.0, 0.0], "r²SCAN+rVV10": [0.0, 0.0, 0.0], "optB88-vdW": [0.0, 0.0, 0.0], "RPBE": [0.0, 0.0, 0.0], "range": [0.0, 0.0, 0.0], "range_without_RPBE": [0.0, 0.0, 0.0]}}}, "in_rev-vdW-DF2": {"apart": {"AlH(CH3)Br*": "Al to 4 Al and 1 Ti; Br to 1 Al; H to 1 Al", "Al(CH3)Br*": "Al to 4 Al and 1 Ti; Br to 1 Al", "H*": "H to 2 Al and 1 Ti"}, "along_the_path": {"before": {"eV_against_the_top_on_the_structures_mesh": 0.01, "parting_Al1–H7_Å": 1.83, "bonded": "Al to 2 Al and 1 Ti; Br to 1 Al; H to 1 Ti"}, "top": {"eV_against_the_top_on_the_structures_mesh": 0.0, "parting_Al1–H7_Å": 1.93, "bonded": "Al to 3 Al and 1 Ti; Br to 1 Al; H to 1 Ti"}, "after": {"eV_against_the_top_on_the_structures_mesh": -0.06, "parting_Al1–H7_Å": 2.48, "bonded": "Al to 2 Al and 1 Ti; Br to 1 Al; H to 2 Al and 1 Ti"}}, "at_the_top": {"bonds_to_the_slab_Å": {"Al1–Ti(s)": [2.66], "Al1–Al(s)": [2.7, 2.93, 3.15], "Br2–Al(s)": [2.52], "H7–Ti(s)": [1.82]}, "own_bonds_Å": {"Al1–Br2": 2.64, "Al1–C3": 1.97, "C3–H4": 1.1, "C3–H5": 1.1, "C3–H6": 1.1, "Al1–H7": 1.93}, "bader_charge_e": -0.95, "bader_charges_e": {"Al1": 1.37, "Br2": -0.79, "C3": -0.72, "H4": -0.01, "H5": 0.01, "H6": 0.01, "H7": -0.82}, "work_function_eV": {"clean": 4.3, "with_it": 4.39}, "d_band_centre_of_the_bonded_atoms_when_clean_eV": 1.23, "largest_move_of_a_slab_atom_Å": 0.18, "wavenumbers_cm-1": "21i 45 54 71 82 117 155 178 212 236 566 616 632 658 1166 1390 1392 1431 2928 3003 3013", "structure_Å": "Al1 0.00 0.00 1.43; Br2 -1.66 -1.69 2.59; C3 0.86 0.67 3.07; H4 1.82 1.16 2.86; H5 1.02 -0.15 3.77; H6 0.21 1.42 3.56; H7 -1.60 0.03 0.35; Ti(s) -0.59 0.18 -1.17; Al(s) 0.79 2.42 -0.04; Al(s) -1.98 -2.08 0.12; Al(s) 0.86 -2.09 -0.05"}}, "notes": ["No barrier was sought between the gas and its adsorbed state."], "run_times": ["a search for a fragment's poses with the learned potential PET-MAD (91 atoms): 382 s on 16 vCPUs (AMD EPYC).", "a search for a step's saddles with the learned potential PET-MAD (91 atoms): 457 s on 16 vCPUs (AMD EPYC).", "rev-vdW-DF2 search for a saddle and its ends in our DFT code, with the learned potential PET-MAD choosing the steps, 2 runs (91 atoms): 252 to 1,406 s each on 16 vCPUs (AMD EPYC, Intel Xeon).", "rev-vdW-DF2 relaxation of a slab in our DFT code (84 atoms): 22 s on 16 vCPUs (AMD EPYC).", "rev-vdW-DF2 single point on a slab in our DFT code, with a search for lower electronic states, 3 runs (84 to 91 atoms): 16 to 228 s each on 16 vCPUs (AMD EPYC).", "r²SCAN+rVV10 single point on a slab in our DFT code, with a search for lower electronic states, 2 runs (84 to 91 atoms): 87 to 102 s each on 16 vCPUs (AMD EPYC).", "optB88-vdW single point on a slab in our DFT code, with a search for lower electronic states, 2 runs (84 to 91 atoms): 23 to 94 s each on 16 vCPUs (AMD EPYC, Intel Xeon).", "RPBE single point on a slab in our DFT code, with a search for lower electronic states, 2 runs (84 to 91 atoms): 21 to 53 s each on 16 vCPUs (AMD EPYC, Intel Xeon).", "searches for saddles and their ends with a learned potential, and not DFT (91 atoms): 19 s on one shared H100.", "rev-vdW-DF2 force constants of an adsorbate by finite differences in our DFT code, 2 runs (91 atoms): 204 to 889 s each on 16 vCPUs (AMD EPYC, Intel Xeon)."]}